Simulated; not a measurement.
{"formula": "KYb(BH4)4", "space_group": "C2/c", "property": "effective masses", "method": {"name": "r²SCAN without spin–orbit coupling or phonons, as the bare bands' conductivity masses, averaged over each edge's carriers at 300 K", "program": "The DFT code and BoltzTraP2 26.3.1"}, "notes": ["A carrier's mass is the harmonic mean over directions.", "The distance to the next band is the least at one k-point, among the states within 0.1 eV of the edge.", "Spin–orbit coupling on its heavy atoms can change the masses markedly.", "The moments are held in their order, which a real crystal may have lost at 300 K. Another order, even of nearly the same energy, can halve or double a heavy mass.", "Values are capped at 50 mₑ. A heavier mass is only rough, and the interpolation's noise can make it far too light.", "Coordinates of k are in the reciprocal axes of the conventional cell.", "The remaining notes are on the crystal's structure and ground state.", "r²SCAN binds trivalent Yb too weakly, by about 0.6 eV for each Yb atom beyond its usual error, and divalent YbCl₂ by 0.4, in our tests against measurement. It also puts Yb's filled 4f levels too high, which narrows the gap of a compound of divalent Yb or closes it.", "Beside the open 4f shell of trivalent Ce, Eu or Yb, the gap in r²SCAN usually opens at the 4f levels, and was 4 to 8 times too narrow in our tests on five oxides.", "With spin–orbit coupling a gap in r²SCAN is usually too narrow, so it needn't be nearer the real one than the gap without.", "r²SCAN can choose the wrong magnetic order, or give one to a crystal that really has none."], "caution": "Some of these results are doubtful; see the notes after them.", "values": {"electron_mass_mₑ": "over 50", "electron_masses_by_direction_mₑ": {"along a": "over 50", "along b": "over 50", "along c": "over 50"}, "electron_density_of_states_mass_mₑ": 27, "effective_density_of_conduction_states_at_300_K_per_cm3": 3.5e+21, "conduction_bottom_at": "zone-boundary point k = (0.5, 0.5, −0.5)", "distance_to_the_next_conduction_band_of_its_spin_eV": "over 5", "hole_mass_mₑ": "over 50", "hole_masses_by_direction_mₑ": {"along a": "over 50", "along b": "over 50", "along c": "over 50"}, "hole_density_of_states_mass_mₑ": 24, "effective_density_of_valence_states_at_300_K_per_cm3": 3e+21, "valence_top_at": "zone-boundary point k = (0, 1, 0)", "distance_to_the_next_valence_band_of_its_spin_eV": 0.0}, "structure": {"cell": {"a": 8.298, "b": 12.412, "c": 9.612, "beta": 90.37}, "sites": [["K", "4a", 0, 0, 0], ["Yb", "4e", 0, 0.3659, 0.25], ["B", "8f", 0.0009, 0.2575, 0.0416], ["B", "8f", 0.237, 0.4817, 0.2508], ["H", "8f", 0.0053, 0.2087, 0.9344], ["H", "8f", 0.0201, 0.3545, 0.4807], ["H", "8f", 0.1084, 0.2283, 0.3805], ["H", "8f", 0.1285, 0.2509, 0.1086], ["H", "8f", 0.1407, 0.4905, 0.8403], ["H", "8f", 0.1468, 0.0391, 0.249], ["H", "8f", 0.1662, 0.4844, 0.1378], ["H", "8f", 0.2278, 0.1137, 0.7278]], "relaxed_in": "r²SCAN", "starting_structure": "a measured one from the Crystallography Open Database"}, "ground_state": {"method": "r²SCAN", "program": "dft", "energy_above_hull_meV_per_atom": 31, "magnetic_order": "antiferromagnetic", "kind_of_order_is_decided_in_this_method": false}, "notes_on_the_results": {"notes": ["The conduction band comes within 0.02 eV of its bottom at the zone-boundary point k = (0, 1, 0) too.", "Electrons, whose edge lies at the zone-boundary point k = (0.5, 0.5, −0.5): 660 mₑ along a, 7400 along b and 36000 along c, with a harmonic mean of 1800. Their band comes within 0.02 eV of that edge at the zone-boundary point k = (0, 1, 0), where the gap counts as direct. Their density-of-states mass, with all bands and valleys, is 26.9 mₑ. At the edge's own wavevector, the next band of its spin lies 5.80 eV higher. Among the states within 0.1 eV of the edge, that vertical distance falls to about 5.41 eV.", "Holes, whose edge lies at the zone-boundary point k = (0, 1, 0): 57 mₑ along a, 78 along b and 320 along c, with a harmonic mean of 90. Their density-of-states mass, with all bands and valleys, is 24.3 mₑ. At the edge's own wavevector, the next band of its spin lies 0.01 eV lower. Among the states within 0.1 eV of the edge, that vertical distance falls to zero.", "The gap of these bands, 0.91 eV, is well under HSE06's, 4.36, so their edges may be other states than the real ones, or have other shapes.", "The remaining notes are on the crystal's structure and ground state.", "The crystal's relaxation began in space group Cmcm with 44 atoms in the primitive cell, and didn't keep that symmetry.", "The magnetic order is undecided, since the lowest states are too close to rank with confidence.", "The gap depends on the order: in r²SCAN and on the same k-points, another state, with a net moment of 1.0 μB per formula unit, has a gap that is 0.06 eV narrower."], "on_the_method": {"known_error": "We have no test on magnets or on bands as narrow as its electrons' and holes', whose masses depend strongly on the functional, and whose real carriers often hop as small polarons."}}, "run_times": {"this_property": ["r²SCAN single point with band energies, 5 runs (44 atoms, 80 k-points, spin-polarised): from 3.0 min (bands at 1 k-point) to 5.0 min (bands at 320 k-points) on 16 vCPUs (AMD EPYC), summing to 19 min.", "BoltzTraP2, band interpolation and Boltzmann transport (44 atoms, 12 bands, 61 irreducible k-points): 4 s on 4 vCPUs (Intel Xeon).", "Together these used 5.0 vCPU-hours."]}}